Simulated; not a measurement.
{"formula": "LiSrB9O15", "space_group": "R3c", "property": "band gap under pressure", "method": {"name": "r²SCAN, from cells of slightly less and more volume with the shape and atoms relaxed, at 0 K", "program": "dft", "known_error": "In our tests of r²SCAN on nine mostly stiff crystals without moments, the gap's dE/d ln V was on average 1.0 eV from the measured one and its dE/dP 7 meV per GPa, though a soft crystal's error per GPa can be many times that."}, "notes": ["The remaining notes are on the crystal's structure and ground state.", "The gap in r²SCAN is typically 20 to 30% too narrow, by our tests."], "structure": {"cell": {"a": 10.623, "c": 17.6}, "sites": [["Li", "6a", 0, 0, 0.0001], ["Sr", "6a", 0, 0, 0.231], ["B", "18b", 0.062, 0.2685, 0.3957], ["B", "18b", 0.1072, 0.3357, 0.7892], ["B", "18b", 0.1251, 0.3954, 0.1828], ["O", "18b", 0.0005, 0.1722, 0.4565], ["O", "18b", 0.0113, 0.2587, 0.1767], ["O", "18b", 0.0845, 0.4054, 0.4033], ["O", "18b", 0.0993, 0.2255, 0.3314], ["O", "18b", 0.2114, 0.4435, 0.2448]], "relaxed_in": "r²SCAN", "starting_structure": "a measured one from the Crystallography Open Database"}, "values": {"gap_slope_with_pressure_meV_per_GPa": 66.2, "gap_slope_with_log_volume_eV": -2.76, "least_direct_gap_slope_with_log_volume_eV": -2.76, "hydrostatic_bulk_modulus_GPa": 41.7}, "ground_state": {"method": "r²SCAN", "program": "dft", "energy_above_hull_meV_per_atom": 1, "band_gap_eV": 6.23, "magnetic_order": "none"}, "notes_on_the_results": {"notes": ["With 2% less and more volume (steps of 0.02 in ln V), and the shape and atoms relaxed, the pressure changes by +0.86 and −0.81 GPa, which is a bulk modulus of 41.7 GPa. Each 1% of volume changes a by 0.43% and c by 0.13%.", "The r²SCAN gap changes by +56 meV when squeezed and by −55 meV when stretched, so dE/d ln V is −2.76 eV and dE/dP is 66.2 meV per GPa.", "The gap stays direct, so the least direct gap has nearly the same slope."]}, "run_times": {"this_property": ["r²SCAN relaxation in a fixed cell, 7 runs (52 atoms, 80 k-points): from 30 s (2 steps) to 73 s (6 steps) on 16 vCPUs (AMD EPYC), summing to 5.6 min.", "r²SCAN single point with band energies, 3 runs (52 atoms, 3×3×3 k-mesh, bands at 24 k-points): 20 to 23 s each on 16 vCPUs (AMD EPYC), summing to 65 s.", "Together these used 1.8 vCPU-hours."]}}